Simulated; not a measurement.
{"formula": "CaIn2Bi2", "space_group": "P6_3/mmc", "property": "phonon-limited electrical resistivity", "method": {"name": "An attempt at harmonic phonons and their coupling to the electrons by linear response in r²SCAN, without spin–orbit coupling, and then at the Boltzmann equation, whose result our own script scales to the converged plasma energy", "program": "dft"}, "notes": ["Spin–orbit coupling is left out, which may matter with Bi.", "The second relaxation and the linear response have no dispersion forces."], "caution": "Some of these results are doubtful; see the notes after them.", "values": {"resistivity_300K_microohm_cm": null}, "structure": {"cell": {"a": 4.577, "c": 18.593}, "sites": [["Ca", "2a", 0, 0, 0], ["In", "4f", "1/3", "2/3", 0.1747], ["Bi", "4f", "1/3", "2/3", 0.6044]], "relaxed_in": "r²SCAN+rVV10", "starting_structure": "a calculated one, made by putting other elements into a structure from the Materials Project or the Crystallography Open Database and relaxing it with the learned potential PET-OMat"}, "ground_state": {"method": "r²SCAN+rVV10", "program": "dft", "energy_above_hull_meV_per_atom": 3, "magnetic_order": "none"}, "notes_on_the_results": {"notes": ["No value is given. It is a semimetal or a poor metal, with a plasma energy of 1.3 eV in r²SCAN, whose few carriers depend too much on the functional and the mesh.", "The run's numbers follow all the same. They may be far off.", "The DFT code relaxed the crystal again in r²SCAN, where its volume is 1.9% larger. Linear response gave its harmonic phonons and their coupling to the electrons, on a mesh that stands for a supercell 14 Å wide. The electrons' smearing of 0.4 eV, with which the phonons were calculated, can hide a weak charge-density wave. For the sums over the Fermi surface, the phonons and their coupling were interpolated onto a much denser mesh.", "By the Boltzmann equation, phonons give a perfect crystal 118 μΩ cm at 300 K, as the inverse of its mean conductivity. It is 136 in the plane of a and b, and 93.1 along c.", "Carriers, in r²SCAN: a plasma energy of 1.26 eV, 0.05 states per eV per atom at the Fermi level, and a root mean square speed of 0.62 × 10⁶ m/s. The plasma energy is a root mean square over directions. It is 1.16 in the plane of a and b, and 1.43 along c.", "Scattering: λ = 0.16, and λ_tr = 0.17 with each collision counted by how much it turns the current. Half of λ_tr comes from phonons under 2.8 meV. Phonons this soft may be real, or too soft. In our test, r²SCAN gave Cd such phonons, and two to three times its measured resistivity. The lifetime, by Drude's formula, is 26.2 fs.", "In μΩ cm, the resistivity is 1207 λ_tr over the square of the plasma energy in eV, times 0.99 for how fully 300 K excites the phonons, and times 0.92 for the rest: the current favours the states that scatter least, and the bands change within kT of the Fermi level. With only the temperature and the phonons' excitation changed, as in Ziman's formula, it rises by 0.338% per K at 300 K, and falls to 27.9 μΩ cm at 77 K, where that formula errs high. Half of the resistivity at 77 K comes from phonons under 2.7 meV.", "The mean free path, weighted by the current, is 20.6 nm. A square wire 8 nm wide along c, the best of three directions at right angles, would have 229 μΩ cm, if its walls scatter every electron diffusely. Wires in other directions may differ: in our two tests on cubic metals, they gave up to 7% more in NiAl, and about twice as much in ReO₃.", "By Drude's formula, the resistivity is scaled from the plasma energy on the Fermi surface's mesh to the converged one. The mean free path isn't scaled, and its change with the mesh isn't given. With an eighth of the points on the mesh for the Fermi surface, the resistivity comes out 12% lower, and changes by up to 12% along single directions, and the wire's differs by 4%. That is usually mostly the coarser mesh's own error, and no error bar. The full mesh's density of states is within 3% of the converged one. The phonons' own mesh wasn't refined. The phonons were calculated directly at none of the wavevectors that would double the primitive cell, so an instability there could be missed. Correcting the interpolated phonons on a finer mesh of k-points moves λ by an estimated 15%, so it is rougher than usual.", "The remaining notes are on the crystal's structure and ground state.", "Spin–orbit coupling takes the ground state's density of states at the Fermi level from 0.05 to 0.10 per eV per atom."], "on_the_method": {"known_error": "In our tests it gave 0.35 to 1.6 times the measured resistivities of 37 compounds, and typically 0.85 times. Those runs had passed the checks that this one failed."}}, "run_times": {"this_property": ["r²SCAN single point, 2 runs (10 atoms): 12 s (50 k-points) and 26 s (363 k-points) on 4 vCPUs (Intel Xeon).", "r²SCAN relaxation (10 atoms, 98 k-points, 6 steps): 28 s on 4 vCPUs (Intel Xeon).", "r²SCAN relaxation (10 atoms, 128 k-points, 4 steps): 8 s on 16 vCPUs (Intel Xeon).", "r²SCAN DFPT electron–phonon coupling with its ground state, Boltzmann resistivity and Eliashberg equations (10 atoms, 72 k-points, 9-point q-mesh, 1,944-point fine k- and q-mesh): 31 min on 60 vCPUs (Intel Xeon).", "Together these used 31 vCPU-hours."]}}